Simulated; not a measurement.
{"formula": "Zr3CoRu2", "space_group": "P4/mmm", "property": "Bader charges", "method": {"name": "r²SCAN, with Bader's analysis of the density", "program": "our DFT code", "known_error": "In our tests on over 100 crystals, our DFT code's and VASP's mean charges of an element differed by 0.01 e in the median, and by about 0.3 e at most, in perchlorates, where our DFT code's match a calculation with all the electrons."}, "notes": ["Sites are numbered by element in the order of the structure's list, and are given only where an element's atoms differ by 0.05 e or more.", "A Bader charge is not an oxidation state: in a salt it's usually smaller, and in an alloy it also counts how the atoms share the space.", "Our own script averages the atoms' charges, and gives any maximum of the density on a bond between two like atoms of a non-metal or metalloid to those atoms.", "Electrons between the atoms, as in an electride, count as an atom's unless the density has a maximum there.", "The remaining notes are on the crystal's structure and ground state.", "r²SCAN puts the magnetic metals Cr, Fe and Co too low in energy beside many of their compounds, so one that has been made can seem unstable, most of all where that element is among its competing phases.", "r²SCAN can give a metal moments that are too large, or that the real one lacks, and can choose the wrong order."], "structure": {"cell": {"a": 3.239, "c": 9.767}, "sites": [["Zr", "1a", 0, 0, 0], ["Zr", "2g", 0, 0, 0.3362], ["Co", "1d", 0.5, 0.5, 0.5], ["Ru", "2h", 0.5, 0.5, 0.1673]], "relaxed_in": "r²SCAN", "starting_structure": "a calculated one from the Alexandria database"}, "values": {"mean_charges_e": {"Zr": 1.48, "Co": -1.25, "Ru": -1.59}, "charges_of_unlike_sites_e": {"Zr1": 1.54, "Zr2": 1.45}, "mean_basin_volumes_Å3": {"Zr": 13.5, "Co": 18.4, "Ru": 21.7}}, "ground_state": {"method": "r²SCAN", "program": "our DFT code", "energy_above_hull_meV_per_atom": 9, "magnetic_order": "ferromagnetic"}, "run_times": {"this_property": ["Our DFT code, r²SCAN single point with Bader charges (6 atoms, 968 k-points, spin-polarised): 55 s on 4 vCPUs (AMD EPYC)."]}}